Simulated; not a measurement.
{"formula": "CuAu3GaAl", "space_group": "P2_1/m", "property": "relaxed structure and formation energy", "method": {"name": "r²SCAN", "program": "our DFT code", "known_error": "On alloys and other crystals with few anions or none in our tests, it missed measured formation enthalpies by 0.05 eV per atom and volumes by 1.5% on average. Its competing phases and elements may have used any of our builds. Put on one zero, their energies agreed within 0.13 meV per atom in nine of ten, but about one magnetic run in fifty ended in another state."}, "notes": ["A learned potential took the relaxation's first steps, and DFT finished it. No distortion of lower symmetry was looked for, except any that an order of spins or orbitals brings, so the crystal may be unstable against one.", "The values with spin–orbit coupling rest on a further run, with no atom moved. All the others leave it out. In our tests on six compounds, our DFT code and VASP differed by 0.01 eV per atom on average in the coupling's effect on the formation energy.", "The hull is built from a list of measured and predicted phases of these elements, in the same method. Most of those were relaxed by a learned potential and then loosely by DFT, which in a few left the potential's cell as it was.", "In our tests the cohesive energies of 22 transition metals missed by 0.4 eV per atom on average, and a compound carries its elements' errors in proportion.", "The states at the Fermi level are averaged over about 0.1 eV.", "A label such as Au1 counts that element's sites, in the structure's order.", "The formation energy is relative to fcc Cu, fcc Au, α-Ga and fcc Al.", "Our list of phases has no other structure of this formula, so none was compared."], "structure": {"cell": {"a": 6.578, "b": 3.597, "c": 8.59, "beta": 107.82}, "sites": [["Cu", "2e", 0.014, 0.25, 0.1092], ["Au", "2e", 0.3153, 0.25, 0.9194], ["Au", "2e", 0.3363, 0.25, 0.3961], ["Au", "2e", 0.7479, 0.25, 0.3537], ["Ga", "2e", 0.676, 0.25, 0.8411], ["Al", "2e", 0.9754, 0.25, 0.6547]], "relaxed_in": "r²SCAN", "before_relaxation": {"source": "a calculated one from the Alexandria database", "space_group": "P2_1/m", "cell": {"a": 6.529, "b": 3.797, "c": 8.503, "beta": 109.24}, "sites": [["Cu", "2e", 0.01, 0.25, 0.1098], ["Au", "2e", 0.3132, 0.25, 0.9355], ["Au", "2e", 0.3249, 0.25, 0.4098], ["Au", "2e", 0.7355, 0.25, 0.336], ["Ga", "2e", 0.6662, 0.25, 0.826], ["Al", "2e", 0.9812, 0.25, 0.6489]]}}, "values": {"formation_energy_eV_per_atom": -0.187, "energy_above_hull_meV_per_atom": 59, "cohesive_energy_eV_per_atom": 3.62, "band_gap_eV": 0.0, "states_at_fermi_level_per_eV_per_atom": 0.24, "unenhanced_sommerfeld_coefficient_mJ_per_K2_per_mol_of_atoms": 0.57, "density_g_per_cm3": 12.89, "volume_Å3_per_atom": 16.12, "magnetic_order": "none", "formation_energy_with_spin_orbit_eV_per_atom": -0.198, "band_gap_with_spin_orbit_eV": 0.0, "states_at_fermi_level_with_spin_orbit_per_eV_per_atom": 0.25, "dimensions_of_bonding": 3, "is_polar": false, "nearest_neighbours_Å": {"Au–Al": 2.56, "Cu–Cu": 2.56, "Cu–Ga": 2.65}, "neighbours": {"Cu": "2 Cu at 2.56 Å, 3 Ga (2 at 2.65 and 1 at 2.67 Å), 2 Al at 2.70 Å and 5 Au at 2.71 to 3.12 Å [cuboctahedron]", "Au1": "1 Al at 2.66 Å, 3 Ga (1 at 2.66 and 2 at 2.72 Å), 3 Cu (2 at 2.77 and 1 at 2.93 Å) and 4 Au (2 at 2.88 and 2 at 3.00 Å)", "Au2": "2 Al at 2.66 Å, 2 Ga at 2.70 Å, 1 Cu at 2.71 Å and 5 Au (1 at 2.84, 2 at 2.95 and 2 at 2.98 Å)", "Au3": "3 Al (1 at 2.56 and 2 at 2.58 Å), 5 Au (1 at 2.84, 2 at 2.88 and 2 at 2.98 Å), 1 Cu at 3.12 Å and 2 Ga at 3.31 Å", "Ga": "3 Cu (2 at 2.65 and 1 at 2.67 Å), 7 Au (5 at 2.66 to 2.72 and 2 at 3.31 Å) and 1 Al at 2.89 Å", "Al": "6 Au (1 at 2.56, 2 at 2.58 and 3 at 2.66 Å), 2 Cu at 2.70 Å and 1 Ga at 2.89 Å"}, "shortest_distances_of_other_pairs_Å": {"Al–Al": 3.31, "Ga–Ga": 3.6}, "lowest_mixture_of_other_formulas": [{"formula": "CuAu4Al2", "space_group": "R-3m", "share_of_atoms": 0.424, "formation_energy_eV_per_atom": -0.293, "structure_is_from": "Alexandria"}, {"formula": "AuGa", "space_group": "Pnma", "share_of_atoms": 0.333, "formation_energy_eV_per_atom": -0.219, "structure_is_from": "the Materials Project"}, {"formula": "Cu3Au4Al", "space_group": "I4/mmm", "share_of_atoms": 0.121, "formation_energy_eV_per_atom": -0.16, "structure_is_from": "Alexandria"}, {"formula": "Cu2AuAl", "space_group": "Pmmn", "share_of_atoms": 0.121, "formation_energy_eV_per_atom": -0.245, "structure_is_by_analogy": true}], "energy_above_that_mixture_meV_per_atom": 59}, "notes_on_the_results": {"notes": ["No lower state came from starting with parallel spins."]}, "run_times": {"relaxation_and_ground_state": ["The learned potential PET-MAD, first guess at the structure, which DFT may not use (12 atoms): 16 s on 4 vCPUs (AMD EPYC).", "Our DFT code, r²SCAN single point, 2 runs (12 atoms): 12 s (168 k-points, light settings) and 21 s (48 k-points, spin-polarised) on 4 vCPUs (Intel Xeon).", "Our DFT code, r²SCAN single point, 3 runs (12 atoms): from 8 s (168 k-points, spin-polarised, light settings) to 16 s (432 k-points) on 16 vCPUs, summing to 33 s.", "Our DFT code, r²SCAN relaxation, 2 runs (12 atoms, 7 steps): 15 s (200 k-points) and 32 s (432 k-points) on 16 vCPUs (AMD EPYC).", "Our DFT code, r²SCAN single point with band energies (12 atoms, 240 k-points, bands at 317 k-points): 15 s on 16 vCPUs (AMD EPYC).", "Our DFT code, r²SCAN single point with density of states (12 atoms, 96 k-points, 768-point k-mesh for the density of states): 12 s on 16 vCPUs (AMD EPYC).", "Our DFT code, r²SCAN+SOC single point with density of states (12 atoms, 96 k-points, 768-point k-mesh for the density of states): 32 s on 16 vCPUs (AMD EPYC).", "Together these used 40 vCPU-minutes."]}}